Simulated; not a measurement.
{"material": "monolayer InSe on Hf(0001)", "family": "contacts to monolayer semiconductors", "design": {"channel": "InSe", "contact": "Hf", "face": null}, "system": "monolayer InSe on Hf(0001)", "channel": "InSe", "contact": "Hf", "contact_structure": "hcp", "contact_face": "(0001)", "method": "One unstrained sheet on a slab of the contact, relaxed in r²SCAN+rVV10 by our DFT code, with 0.1 eV of Gaussian smearing, from a structure that the learned potential PET-MAD had chosen and relaxed. The free sheet's HSE06 band edges, with spin–orbit shifts from r²SCAN in VASP, are placed by the electrostatic potential at the sheet's innermost atoms. The values are the cells' weighted mean.", "check_against_measurements": {"summary": "Against published spectra of 18 monolayers on clean conductors (such as those of Bruix et al.), hole barriers were 0.20 eV off (root mean square, and 0.64 at worst), and the change from one channel to another 0.13 eV off, while three monolayer transistors' electron barriers (Xing et al. and Liu et al.) were 0.16 to 0.63 eV under the calculated ones. The change from one contact to another is much less sure: in those spectra it was 0.23 eV off, no better than predicting no change (0.20), and in devices, mostly of thicker flakes that were calculated as one sheet, it was 0.34 eV off against 0.42, a gain that rests on one laboratory's series, with only 5 of 14 large calculated changes measured at half their size or more. One more measured contact gave no result, as its relaxation didn't settle. A later comparison, with one spectrum each of MoSSe, WSSe, PtTe₂, phosphorene, arsenene and PbI₂ (such as that of Sakano et al.), was worse: their hole barriers were 0.38 eV off (0.73 for phosphorene), and a change of channel 0.41 eV, against 0.73 for predicting none. Beyond those, only the dichalcogenides of Mo and W, PtSe₂, InSe and GaSe were compared. The other properties, the metallic compounds and most of the other contacts weren't.", "properties": {"electron barrier": {"bar": "missed, with an error of 0.23 eV in a change of contact in spectra, against 0.20 for predicting no change, though it met the bar in devices and, over all the spectra, for a change of channel", "least_change_taken_as_resolved": "0.45 eV"}, "hole barrier": {"bar": "missed, with an error of 0.23 eV in a change of contact in spectra, against 0.20 for predicting no change, though it met the bar in devices and, over all the spectra, for a change of channel", "least_change_taken_as_resolved": "0.45 eV"}}, "failed": {"a barrier's change between two contacts, against spectra": "an error in a change of 0.23 eV, against a bar of 0.40 and 0.20 for predicting no change, though it beat that against devices"}}, "limits": "This is an ideal, clean and static contact to an undoped sheet, unlike a metal that is evaporated straight onto one. The free sheet's edges are moved rigidly, which leaves out the contact's screening of the gap and the mixing of their states. Barriers read from transistors can be far lower. Only pure Fe, Co and Ni have spin, and no charge density wave is looked for. The sheet can shift one thin slab's work function by up to about 0.3 eV.", "notes": ["a spacing that is marked as unreliable counted the atoms within 0.9 Å of the sheet's lowest, and the one beside it is of its whole lowest plane"], "caution": "Some of these results are doubtful; see the notes after them.", "definitions": "The electron barrier is the sheet's conduction edge less the Fermi level, and the hole barrier the Fermi level less its valence edge. The spacing is between the two facing planes of atoms. The work of separation parts the two without letting either relax.", "free_sheet": {"structure": "GaSe type", "lattice_A": [4.007, 4.007], "ionisation_energy_eV": 6.473, "electron_affinity_eV": 4.061}, "values": {"electron_barrier_eV": 0.793, "hole_barrier_eV": 1.619, "work_function_of_slab_underside_eV": 4.564, "vacuum_level_change_on_adding_sheet_eV": 0.394, "rigid_work_of_separation_J_per_m2": 4.758, "spacing_between_outer_planes_A": 1.989}, "cells": [{"contact_thickness": "4 planes", "contact_strains": [-0.0003, -0.0003], "area_A2": 166.87, "weight": 0.5, "values": {"electron_barrier_eV": 0.749, "hole_barrier_eV": 1.663, "work_function_of_slab_underside_eV": 4.557, "vacuum_level_change_on_adding_sheet_eV": 0.358, "rigid_work_of_separation_J_per_m2": 4.679, "spacing_between_outer_planes_A": 1.996}, "largest_force_eV_per_A": 0.029, "structure_from_learned_potential": {"cell_A": [[0.0, 13.881, 0.0], [-12.021, -6.941, 0.0], [0.0, 0.0, 30.199]], "symbols": ["In", "In", "Se", "Se", "In", "In", "Se", "Se", "In", "In", "Se", "Se", "In", "In", "Se", "Se", "In", "In", "Se", "Se", "In", "In", "Se", "Se", "In", "In", "Se", "Se", "In", "In", "Se", "Se", "In", "In", "Se", "Se", "In", "In", "Se", "Se", "In", "In", "Se", "Se", "In", "In", "Se", "Se", "Hf", "Hf", "Hf", "Hf", "Hf", "Hf", "Hf", "Hf", "Hf", "Hf", "Hf", "Hf", "Hf", "Hf", "Hf", "Hf", "Hf", "Hf", "Hf", "Hf", "Hf", "Hf", "Hf", "Hf", "Hf", "Hf", "Hf", "Hf", "Hf", "Hf", "Hf", "Hf", "Hf", "Hf", "Hf", "Hf", "Hf", "Hf", "Hf", "Hf", "Hf", "Hf", "Hf", "Hf", "Hf", "Hf", "Hf", "Hf", "Hf", "Hf", "Hf", "Hf", "Hf", "Hf", "Hf", "Hf", "Hf", "Hf", "Hf", "Hf", "Hf", "Hf", "Hf", "Hf", "Hf", "Hf", "Hf", "Hf", "Hf", "Hf", "Hf", "Hf", "Hf", "Hf", "Hf", "Hf"], "positions_A": [[-20.883, -2.521, 20.889], [-19.931, -4.304, 18.887], [-21.186, 0.071, 21.243], [-20.686, -1.262, 16.556], [-17.116, -2.464, 21.694], [-17.191, -4.781, 19.678], [-17.406, 0.175, 21.824], [-17.009, -0.56, 16.388], [-19.097, 1.121, 19.951], [-19.289, 1.409, 17.065], [-19.256, 3.373, 21.371], [-18.303, 4.257, 16.552], [-21.127, 4.714, 20.024], [-21.39, 4.051, 17.099], [-21.245, 6.666, 21.956], [-20.843, 7.121, 16.357], [-15.155, 1.255, 20.916], [-14.955, 0.326, 18.253], [-15.16, 3.53, 22.226], [-15.034, 2.906, 16.626], [-17.156, 4.951, 21.082], [-15.879, 6.489, 18.955], [-17.292, 6.648, 23.199], [-16.873, 7.152, 16.352], [-19.051, 8.201, 21.87], [-19.013, 6.503, 18.649], [-19.299, 10.635, 22.992], [-18.923, 9.932, 16.344], [-11.274, 1.067, 20.946], [-10.514, 1.487, 18.266], [-11.035, 3.43, 22.167], [-11.435, 3.496, 16.632], [-13.066, 4.56, 20.98], [-13.677, 4.656, 18.231], [-13.013, 7.056, 21.827], [-13.456, 6.816, 16.388], [-15.472, 8.121, 21.927], [-13.933, 8.836, 18.658], [-15.008, 10.481, 23.069], [-15.506, 10.287, 16.378], [-11.244, 8.094, 19.94], [-10.538, 7.987, 17.068], [-11.015, 10.326, 21.358], [-12.273, 10.504, 16.541], [-13.444, 11.326, 20.99], [-15.588, 11.48, 18.982], [-13.252, 13.767, 22.181], [-12.75, 13.992, 16.634], [-10.702, -4.085, 14.522], [-7.673, -3.681, 14.539], [-9.613, -1.198, 14.352], [-11.421, 1.496, 14.671], [-6.472, -0.765, 14.55], [-8.288, 1.895, 14.414], [-10.071, 4.424, 14.55], [-3.189, -0.458, 14.42], [-5.067, 2.186, 14.571], [-6.902, 4.892, 14.576], [-8.828, 7.378, 14.523], [0.143, -0.063, 14.36], [-1.81, 2.446, 14.56], [-3.701, 5.122, 14.432], [-5.687, 7.815, 14.362], [-0.619, 5.416, 14.546], [-2.454, 8.046, 14.646], [-4.475, 10.617, 14.55], [-1.277, 10.898, 14.671], [-10.967, -2.192, 12.034], [-7.803, -1.826, 12.034], [-9.702, 0.731, 12.034], [-11.6, 3.288, 12.034], [-6.538, 1.096, 12.034], [-8.436, 3.653, 12.034], [-10.334, 6.21, 12.034], [-3.374, 1.461, 12.034], [-5.272, 4.018, 12.034], [-7.171, 6.575, 12.034], [-9.069, -4.749, 12.034], [-0.211, 1.826, 12.034], [-2.109, 4.384, 12.034], [-4.007, 6.941, 12.034], [-5.905, 9.498, 12.034], [-0.844, 7.306, 12.034], [-2.742, 9.863, 12.034], [-4.64, -1.461, 12.034], [-1.476, 12.785, 12.034], [-10.756, -4.018, 9.421], [-7.592, -3.653, 9.421], [-9.491, -1.096, 9.421], [-11.389, 1.461, 9.421], [-6.327, -0.731, 9.421], [-8.225, 1.826, 9.421], [-10.123, 4.384, 9.421], [-3.164, -0.365, 9.421], [-5.062, 2.192, 9.421], [-6.96, 4.749, 9.421], [-8.858, 7.306, 9.421], [0.0, 0.0, 9.421], [-1.898, 2.557, 9.421], [-3.796, 5.114, 9.421], [-5.694, 7.671, 9.421], [-0.633, 5.479, 9.421], [-2.531, 8.036, 9.421], [-4.429, 10.594, 9.421], [-1.265, 10.959, 9.421], [-10.967, -2.192, 7.0], [-7.803, -1.826, 7.0], [-9.702, 0.731, 7.0], [-11.6, 3.288, 7.0], [-6.538, 1.096, 7.0], [-8.436, 3.653, 7.0], [-10.334, 6.21, 7.0], [-3.374, 1.461, 7.0], [-5.272, 4.018, 7.0], [-7.171, 6.575, 7.0], [-9.069, -4.749, 7.0], [-0.211, 1.826, 7.0], [-2.109, 4.384, 7.0], [-4.007, 6.941, 7.0], [-5.905, 9.498, 7.0], [-0.844, 7.306, 7.0], [-2.742, 9.863, 7.0], [-4.64, -1.461, 7.0], [-1.476, 12.785, 7.0]]}, "structure_after_dft": {"cell_A": [[0.0, 13.881, 0.0], [-12.021, -6.941, 0.0], [0.0, 0.0, 30.199]], "symbols": ["In", "In", "Se", "Se", "In", "In", "Se", "Se", "In", "In", "Se", "Se", "In", "In", "Se", "Se", "In", "In", "Se", "Se", "In", "In", "Se", "Se", "In", "In", "Se", "Se", "In", "In", "Se", "Se", "In", "In", "Se", "Se", "In", "In", "Se", "Se", "In", "In", "Se", "Se", "In", "In", "Se", "Se", "Hf", "Hf", "Hf", "Hf", "Hf", "Hf", "Hf", "Hf", "Hf", "Hf", "Hf", "Hf", "Hf", "Hf", "Hf", "Hf", "Hf", "Hf", "Hf", "Hf", "Hf", "Hf", "Hf", "Hf", "Hf", "Hf", "Hf", "Hf", "Hf", "Hf", "Hf", "Hf", "Hf", "Hf", "Hf", "Hf", "Hf", "Hf", "Hf", "Hf", "Hf", "Hf", "Hf", "Hf", "Hf", "Hf", "Hf", "Hf", "Hf", "Hf", "Hf", "Hf", "Hf", "Hf", "Hf", "Hf", "Hf", "Hf", "Hf", "Hf", "Hf", "Hf", "Hf", "Hf", "Hf", "Hf", "Hf", "Hf", "Hf", "Hf", "Hf", "Hf", "Hf", "Hf", "Hf", "Hf"], "positions_A": [[-20.685, -2.419, 21.07], [-19.743, -4.036, 18.956], [-21.071, 0.158, 21.34], [-20.824, -1.278, 16.537], [-17.018, -2.584, 21.876], [-17.073, -4.74, 19.778], [-17.246, 0.071, 21.689], [-17.227, -0.724, 16.396], [-19.012, 1.076, 19.896], [-19.311, 1.389, 17.048], [-19.178, 3.355, 21.296], [-18.305, 4.262, 16.53], [-21.027, 4.632, 19.873], [-21.311, 4.032, 17.048], [-21.0, 6.712, 21.745], [-21.141, 7.206, 16.434], [-15.002, 1.302, 20.946], [-15.026, 0.446, 18.259], [-15.082, 3.551, 22.272], [-15.159, 2.822, 16.551], [-17.088, 4.94, 21.018], [-15.756, 6.46, 18.952], [-17.118, 6.638, 23.199], [-16.853, 7.151, 16.389], [-18.844, 8.276, 21.98], [-19.027, 6.763, 18.678], [-19.219, 10.611, 23.222], [-18.937, 9.92, 16.34], [-11.167, 1.078, 20.977], [-10.282, 1.776, 18.441], [-10.877, 3.428, 22.23], [-11.443, 3.357, 16.538], [-12.937, 4.512, 21.044], [-13.656, 4.365, 18.312], [-12.922, 7.079, 21.674], [-13.422, 6.412, 16.413], [-15.353, 8.179, 21.946], [-13.897, 8.811, 18.629], [-14.777, 10.498, 23.089], [-15.462, 10.288, 16.406], [-11.063, 8.07, 19.863], [-10.569, 7.987, 17.02], [-10.975, 10.358, 21.226], [-12.212, 10.585, 16.532], [-13.405, 11.344, 20.834], [-15.681, 11.6, 18.983], [-13.132, 13.745, 22.163], [-12.963, 13.953, 16.503], [-10.696, -4.103, 14.48], [-7.667, -3.682, 14.497], [-9.578, -1.19, 14.355], [-11.418, 1.431, 14.551], [-6.415, -0.766, 14.492], [-8.283, 1.846, 14.428], [-10.119, 4.402, 14.49], [-3.176, -0.409, 14.426], [-5.062, 2.203, 14.559], [-6.94, 4.864, 14.514], [-8.833, 7.366, 14.47], [0.083, -0.032, 14.349], [-1.802, 2.518, 14.491], [-3.739, 5.127, 14.446], [-5.69, 7.779, 14.368], [-0.589, 5.419, 14.463], [-2.475, 8.08, 14.488], [-4.483, 10.626, 14.461], [-1.306, 10.956, 14.564], [-10.967, -2.192, 12.039], [-7.803, -1.826, 12.039], [-9.702, 0.731, 12.039], [-11.6, 3.288, 12.039], [-6.538, 1.096, 12.039], [-8.436, 3.653, 12.039], [-10.334, 6.21, 12.039], [-3.374, 1.461, 12.039], [-5.272, 4.018, 12.039], [-7.171, 6.575, 12.039], [-9.069, -4.749, 12.039], [-0.211, 1.826, 12.039], [-2.109, 4.384, 12.039], [-4.007, 6.941, 12.039], [-5.905, 9.498, 12.039], [-0.844, 7.306, 12.039], [-2.742, 9.863, 12.039], [-4.64, -1.461, 12.039], [-1.476, 12.785, 12.039], [-10.756, -4.018, 9.406], [-7.592, -3.653, 9.406], [-9.491, -1.096, 9.406], [-11.389, 1.461, 9.406], [-6.327, -0.731, 9.406], [-8.225, 1.826, 9.406], [-10.123, 4.384, 9.406], [-3.164, -0.365, 9.406], [-5.062, 2.192, 9.406], [-6.96, 4.749, 9.406], [-8.858, 7.306, 9.406], [0.0, 0.0, 9.406], [-1.898, 2.557, 9.406], [-3.796, 5.114, 9.406], [-5.694, 7.671, 9.406], [-0.633, 5.479, 9.406], [-2.531, 8.036, 9.406], [-4.429, 10.594, 9.406], [-1.265, 10.959, 9.406], [-10.967, -2.192, 7.048], [-7.803, -1.826, 7.048], [-9.702, 0.731, 7.048], [-11.6, 3.288, 7.048], [-6.538, 1.096, 7.048], [-8.436, 3.653, 7.048], [-10.334, 6.21, 7.048], [-3.374, 1.461, 7.048], [-5.272, 4.018, 7.048], [-7.171, 6.575, 7.048], [-9.069, -4.749, 7.048], [-0.211, 1.826, 7.048], [-2.109, 4.384, 7.048], [-4.007, 6.941, 7.048], [-5.905, 9.498, 7.048], [-0.844, 7.306, 7.048], [-2.742, 9.863, 7.048], [-4.64, -1.461, 7.048], [-1.476, 12.785, 7.048]]}}, {"contact_thickness": "5 planes", "contact_strains": [-0.0003, -0.0003], "area_A2": 166.87, "weight": 0.5, "values": {"electron_barrier_eV": 0.837, "hole_barrier_eV": 1.575, "work_function_of_slab_underside_eV": 4.57, "vacuum_level_change_on_adding_sheet_eV": 0.429, "rigid_work_of_separation_J_per_m2": 4.838, "spacing_between_outer_planes_A": 1.983}, "largest_force_eV_per_A": 0.097, "structure_from_learned_potential": {"cell_A": [[0.0, 13.881, 0.0], [-12.021, -6.941, 0.0], [0.0, 0.0, 32.356]], "symbols": ["In", "In", "Se", "Se", "In", "In", "Se", "Se", "In", "In", "Se", "Se", "In", "In", "Se", "Se", "In", "In", "Se", "Se", "In", "In", "Se", "Se", "In", "In", "Se", "Se", "In", "In", "Se", "Se", "In", "In", "Se", "Se", "In", "In", "Se", "Se", "In", "In", "Se", "Se", "In", "In", "Se", "Se", "Hf", "Hf", "Hf", "Hf", "Hf", "Hf", "Hf", "Hf", "Hf", "Hf", "Hf", "Hf", "Hf", "Hf", "Hf", "Hf", "Hf", "Hf", "Hf", "Hf", "Hf", "Hf", "Hf", "Hf", "Hf", "Hf", "Hf", "Hf", "Hf", "Hf", "Hf", "Hf", "Hf", "Hf", "Hf", "Hf", "Hf", "Hf", "Hf", "Hf", "Hf", "Hf", "Hf", "Hf", "Hf", "Hf", "Hf", "Hf", "Hf", "Hf", "Hf", "Hf", "Hf", "Hf", "Hf", "Hf", "Hf", "Hf", "Hf", "Hf", "Hf", "Hf", "Hf", "Hf", "Hf", "Hf", "Hf", "Hf", "Hf", "Hf", "Hf", "Hf", "Hf", "Hf", "Hf", "Hf", "Hf", "Hf", "Hf", "Hf", "Hf", "Hf", "Hf", "Hf", "Hf", "Hf", "Hf", "Hf", "Hf", "Hf", "Hf", "Hf", "Hf", "Hf", "Hf"], "positions_A": [[-11.289, -3.812, 23.486], [-11.184, -4.613, 20.785], [-11.328, -1.551, 24.807], [-11.289, -2.191, 19.142], [-7.444, -4.01, 23.432], [-6.969, -3.53, 20.699], [-7.172, -1.722, 24.774], [-7.832, -1.394, 19.098], [-9.185, -0.584, 23.54], [-10.034, -0.367, 20.828], [-8.996, 1.868, 24.544], [-9.721, 1.988, 18.903], [-11.411, 2.94, 24.104], [-9.902, 3.992, 21.151], [-11.172, 5.293, 25.29], [-11.686, 5.202, 18.886], [-5.082, -0.539, 23.558], [-4.793, -1.706, 21.021], [-5.256, 2.049, 23.919], [-4.873, 0.497, 19.107], [-7.401, 2.935, 22.603], [-6.752, 2.854, 19.655], [-7.203, 5.268, 23.89], [-8.431, 5.467, 19.083], [-9.562, 6.353, 23.396], [-11.752, 6.501, 21.424], [-9.391, 8.683, 24.732], [-8.989, 8.937, 19.161], [-1.283, -0.624, 24.03], [-1.671, -2.73, 21.638], [-1.516, 2.01, 24.345], [-1.215, 1.257, 18.927], [-3.207, 2.96, 22.479], [-3.494, 3.228, 19.605], [-3.351, 5.253, 23.817], [-2.483, 6.075, 19.082], [-5.301, 6.492, 22.484], [-5.558, 5.901, 19.59], [-5.351, 8.514, 24.294], [-5.117, 9.014, 18.952], [-1.199, 6.73, 23.44], [-0.008, 8.584, 21.523], [-1.447, 8.664, 25.3], [-1.035, 8.984, 18.877], [-3.239, 10.093, 23.88], [-3.116, 8.169, 21.054], [-3.38, 12.368, 25.356], [-3.005, 11.734, 18.966], [-10.689, -4.002, 17.17], [-7.595, -3.585, 17.22], [-9.566, -1.187, 17.097], [-11.411, 1.377, 16.944], [-6.27, -0.71, 17.059], [-8.102, 1.763, 16.91], [-10.015, 4.286, 17.097], [-3.094, -0.248, 17.141], [-5.059, 2.244, 17.07], [-6.896, 4.692, 17.053], [-8.826, 7.286, 17.075], [0.1, 0.032, 16.958], [-1.909, 2.685, 16.894], [-3.878, 5.073, 17.072], [-5.795, 7.598, 16.893], [-0.707, 5.492, 17.06], [-2.656, 7.999, 17.08], [-4.458, 10.675, 16.981], [-1.245, 10.954, 17.089], [-10.967, -2.192, 14.556], [-7.803, -1.826, 14.556], [-9.702, 0.731, 14.556], [-11.6, 3.288, 14.556], [-6.538, 1.096, 14.556], [-8.436, 3.653, 14.556], [-10.334, 6.21, 14.556], [-3.374, 1.461, 14.556], [-5.272, 4.018, 14.556], [-7.171, 6.575, 14.556], [-9.069, -4.749, 14.556], [-0.211, 1.826, 14.556], [-2.109, 4.384, 14.556], [-4.007, 6.941, 14.556], [-5.905, 9.498, 14.556], [-0.844, 7.306, 14.556], [-2.742, 9.863, 14.556], [-4.64, -1.461, 14.556], [-1.476, 12.785, 14.556], [-10.756, -4.018, 12.003], [-7.592, -3.653, 12.003], [-9.491, -1.096, 12.003], [-11.389, 1.461, 12.003], [-6.327, -0.731, 12.003], [-8.225, 1.826, 12.003], [-10.123, 4.384, 12.003], [-3.164, -0.365, 12.003], [-5.062, 2.192, 12.003], [-6.96, 4.749, 12.003], [-8.858, 7.306, 12.003], [0.0, 0.0, 12.003], [-1.898, 2.557, 12.003], [-3.796, 5.114, 12.003], [-5.694, 7.671, 12.003], [-0.633, 5.479, 12.003], [-2.531, 8.036, 12.003], [-4.429, 10.594, 12.003], [-1.265, 10.959, 12.003], [-10.967, -2.192, 9.428], [-7.803, -1.826, 9.428], [-9.702, 0.731, 9.428], [-11.6, 3.288, 9.428], [-6.538, 1.096, 9.428], [-8.436, 3.653, 9.428], [-10.334, 6.21, 9.428], [-3.374, 1.461, 9.428], [-5.272, 4.018, 9.428], [-7.171, 6.575, 9.428], [-9.069, -4.749, 9.428], [-0.211, 1.826, 9.428], [-2.109, 4.384, 9.428], [-4.007, 6.941, 9.428], [-5.905, 9.498, 9.428], [-0.844, 7.306, 9.428], [-2.742, 9.863, 9.428], [-4.64, -1.461, 9.428], [-1.476, 12.785, 9.428], [-10.756, -4.018, 7.0], [-7.592, -3.653, 7.0], [-9.491, -1.096, 7.0], [-11.389, 1.461, 7.0], [-6.327, -0.731, 7.0], [-8.225, 1.826, 7.0], [-10.123, 4.384, 7.0], [-3.164, -0.365, 7.0], [-5.062, 2.192, 7.0], [-6.96, 4.749, 7.0], [-8.858, 7.306, 7.0], [0.0, 0.0, 7.0], [-1.898, 2.557, 7.0], [-3.796, 5.114, 7.0], [-5.694, 7.671, 7.0], [-0.633, 5.479, 7.0], [-2.531, 8.036, 7.0], [-4.429, 10.594, 7.0], [-1.265, 10.959, 7.0]]}, "structure_after_dft": {"cell_A": [[0.0, 13.881, 0.0], [-12.021, -6.941, 0.0], [0.0, 0.0, 32.356]], "symbols": ["In", "In", "Se", "Se", "In", "In", "Se", "Se", "In", "In", "Se", "Se", "In", "In", "Se", "Se", "In", "In", "Se", "Se", "In", "In", "Se", "Se", "In", "In", "Se", "Se", "In", "In", "Se", "Se", "In", "In", "Se", "Se", "In", "In", "Se", "Se", "In", "In", "Se", "Se", "In", "In", "Se", "Se", "Hf", "Hf", "Hf", "Hf", "Hf", "Hf", "Hf", "Hf", "Hf", "Hf", "Hf", "Hf", "Hf", "Hf", "Hf", "Hf", "Hf", "Hf", "Hf", "Hf", "Hf", "Hf", "Hf", "Hf", "Hf", "Hf", "Hf", "Hf", "Hf", "Hf", "Hf", "Hf", "Hf", "Hf", "Hf", "Hf", "Hf", "Hf", "Hf", "Hf", "Hf", "Hf", "Hf", "Hf", "Hf", "Hf", "Hf", "Hf", "Hf", "Hf", "Hf", "Hf", "Hf", "Hf", "Hf", "Hf", "Hf", "Hf", "Hf", "Hf", "Hf", "Hf", "Hf", "Hf", "Hf", "Hf", "Hf", "Hf", "Hf", "Hf", "Hf", "Hf", "Hf", "Hf", "Hf", "Hf", "Hf", "Hf", "Hf", "Hf", "Hf", "Hf", "Hf", "Hf", "Hf", "Hf", "Hf", "Hf", "Hf", "Hf", "Hf", "Hf", "Hf", "Hf", "Hf"], "positions_A": [[-10.991, -3.736, 23.6], [-11.043, -4.404, 20.849], [-11.126, -1.477, 24.86], [-11.265, -2.118, 19.057], [-7.221, -4.058, 23.531], [-6.653, -3.064, 20.98], [-7.04, -1.655, 24.723], [-7.792, -1.582, 18.978], [-9.02, -0.599, 23.357], [-10.35, -0.124, 20.888], [-8.812, 1.891, 24.281], [-9.695, 1.898, 18.924], [-11.294, 2.93, 24.174], [-10.076, 4.007, 21.117], [-10.836, 5.266, 25.434], [-11.69, 5.192, 18.902], [-4.844, -0.455, 23.703], [-4.169, -1.851, 21.374], [-5.12, 2.142, 23.878], [-5.021, 0.534, 19.03], [-7.221, 3.014, 22.418], [-6.71, 2.927, 19.555], [-7.176, 5.4, 23.619], [-8.386, 5.52, 19.01], [-9.618, 6.475, 23.245], [-12.09, 6.866, 21.5], [-9.181, 8.696, 24.835], [-9.207, 8.892, 18.969], [-1.157, -0.918, 24.548], [-1.495, -2.579, 22.159], [-1.197, 1.71, 23.87], [-1.484, 1.07, 18.853], [-3.114, 2.972, 22.352], [-3.442, 3.284, 19.52], [-3.246, 5.222, 23.802], [-2.47, 6.1, 19.049], [-5.087, 6.514, 22.359], [-5.415, 5.959, 19.538], [-5.012, 8.567, 24.32], [-5.654, 9.183, 18.929], [-1.155, 6.814, 23.742], [-0.503, 8.591, 21.655], [-1.139, 8.645, 25.758], [-1.051, 8.989, 18.835], [-2.892, 10.2, 24.518], [-3.521, 9.007, 21.298], [-3.409, 12.5, 25.848], [-3.154, 11.716, 18.808], [-10.73, -3.952, 16.983], [-7.621, -3.638, 17.031], [-9.541, -1.141, 16.998], [-11.409, 1.42, 16.928], [-6.315, -0.718, 16.985], [-8.115, 1.788, 16.872], [-10.029, 4.322, 17.012], [-3.148, -0.268, 16.999], [-5.034, 2.256, 16.977], [-6.884, 4.681, 16.976], [-8.833, 7.264, 16.958], [0.056, 0.022, 16.946], [-1.893, 2.657, 16.854], [-3.863, 5.085, 16.99], [-5.751, 7.613, 16.866], [-0.708, 5.499, 16.977], [-2.607, 7.983, 16.981], [-4.508, 10.583, 16.92], [-1.264, 10.97, 17.045], [-10.967, -2.192, 14.511], [-7.803, -1.826, 14.511], [-9.702, 0.731, 14.511], [-11.6, 3.288, 14.511], [-6.538, 1.096, 14.511], [-8.436, 3.653, 14.511], [-10.334, 6.21, 14.511], [-3.374, 1.461, 14.511], [-5.272, 4.018, 14.511], [-7.171, 6.575, 14.511], [-9.069, -4.749, 14.511], [-0.211, 1.826, 14.511], [-2.109, 4.384, 14.511], [-4.007, 6.941, 14.511], [-5.905, 9.498, 14.511], [-0.844, 7.306, 14.511], [-2.742, 9.863, 14.511], [-4.64, -1.461, 14.511], [-1.476, 12.785, 14.511], [-10.756, -4.018, 11.991], [-7.592, -3.653, 11.991], [-9.491, -1.096, 11.991], [-11.389, 1.461, 11.991], [-6.327, -0.731, 11.991], [-8.225, 1.826, 11.991], [-10.123, 4.384, 11.991], [-3.164, -0.365, 11.991], [-5.062, 2.192, 11.991], [-6.96, 4.749, 11.991], [-8.858, 7.306, 11.991], [0.0, 0.0, 11.991], [-1.898, 2.557, 11.991], [-3.796, 5.114, 11.991], [-5.694, 7.671, 11.991], [-0.633, 5.479, 11.991], [-2.531, 8.036, 11.991], [-4.429, 10.594, 11.991], [-1.265, 10.959, 11.991], [-10.967, -2.192, 9.412], [-7.803, -1.826, 9.412], [-9.702, 0.731, 9.412], [-11.6, 3.288, 9.412], [-6.538, 1.096, 9.412], [-8.436, 3.653, 9.412], [-10.334, 6.21, 9.412], [-3.374, 1.461, 9.412], [-5.272, 4.018, 9.412], [-7.171, 6.575, 9.412], [-9.069, -4.749, 9.412], [-0.211, 1.826, 9.412], [-2.109, 4.384, 9.412], [-4.007, 6.941, 9.412], [-5.905, 9.498, 9.412], [-0.844, 7.306, 9.412], [-2.742, 9.863, 9.412], [-4.64, -1.461, 9.412], [-1.476, 12.785, 9.412], [-10.756, -4.018, 7.047], [-7.592, -3.653, 7.047], [-9.491, -1.096, 7.047], [-11.389, 1.461, 7.047], [-6.327, -0.731, 7.047], [-8.225, 1.826, 7.047], [-10.123, 4.384, 7.047], [-3.164, -0.365, 7.047], [-5.062, 2.192, 7.047], [-6.96, 4.749, 7.047], [-8.858, 7.306, 7.047], [0.0, 0.0, 7.047], [-1.898, 2.557, 7.047], [-3.796, 5.114, 7.047], [-5.694, 7.671, 7.047], [-0.633, 5.479, 7.047], [-2.531, 8.036, 7.047], [-4.429, 10.594, 7.047], [-1.265, 10.959, 7.047]]}}], "notes_on_the_results": {"notes": ["a bond in the sheet has changed by over 10%, so the barriers only say where the free sheet's edges would lie"]}, "run_times": ["starting structure from the learned potential PET-MAD, 2 runs (124 to 143 atoms): 97 to 194 s each on 16 vCPUs (AMD EPYC, Intel Xeon).", "r²SCAN+rVV10 relaxation in our DFT code, 3 runs (124 to 143 atoms): 2,837 to 5,818 s each on 60 vCPUs (AMD EPYC).", "r²SCAN+rVV10 single point in our DFT code, 2 runs (124 to 143 atoms): 467 to 809 s each on 60 vCPUs (AMD EPYC).", "r²SCAN+rVV10 single points on the whole and its two parts in our DFT code, 2 runs (124 to 143 atoms): 663 to 822 s each on 60 vCPUs (AMD EPYC)."]}